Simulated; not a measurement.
{"formula": "HfFe4B2", "space_group": "P4_2/mnm", "property": "electric field gradients and quadrupole couplings", "method": {"name": "r²SCAN", "program": "dft", "known_error": "In our tests on 74 crystals, none a known magnet or with a U, 83 quadrupole couplings lay typically 10% from the measured ones, but small ones can be far off, and in four salts with nearly degenerate d orbitals Fe's Mössbauer splittings were mostly 1.6 to 3 times too large."}, "notes": ["The gradients are for atoms at rest. Vzz is the tensor's principal value of largest size. A coupling is the size of eQVzz/h, for the isotope's tabulated quadrupole moment Q (Stone, IAEA, INDC(NDS)-0833, 2021).", "Spin–orbit coupling is left out, which can move the gradients at and beside Hf. In our tests it moved some heavy elements' by next to nothing, and Bi's in Bi₂Se₃ by over half.", "The gradients are those of the magnetic state, whose order, uneven filling of the orbitals or slight distortion can give a site a gradient or an asymmetry that the structure's symmetry forbids. Where it makes a site's atoms differ, the largest is given. An NQR line leaves out the hyperfine field of that order, which would split it.", "The remaining notes are on the crystal's structure and ground state.", "r²SCAN puts the magnetic metals Cr, Fe and Co too low in energy beside many of their compounds, so one that has been made can seem unstable, most of all where that element is among its competing phases.", "r²SCAN can give a metal moments that are too large, or that the real one lacks, and can choose the wrong order."], "caution": "Some of these results are doubtful; see the notes after them.", "values": {"sites": {"Hf": {"Vzz_1e21_V_per_m2": -13.7, "asymmetry": 0.57, "isotope": "177Hf", "quadrupole_coupling_size_MHz": 1117, "highest_NQR_line_MHz": 231}, "Fe": {"Vzz_1e21_V_per_m2": -4.01, "asymmetry": 0.54}, "B": {"Vzz_1e21_V_per_m2": -0.33, "asymmetry": 0.97, "isotope": "11B", "quadrupole_coupling_size_MHz": 0.324, "highest_NQR_line_MHz": 0.186}}}, "structure": {"cell": {"a": 7.002, "c": 3.095}, "sites": [["Hf", "2a", 0, 0, 0], ["Fe", "8i", 0.1717, 0.5833, 0], ["B", "4f", 0.289, 0.289, 0]], "relaxed_in": "r²SCAN", "starting_structure": "a calculated one from the Alexandria database"}, "ground_state": {"method": "r²SCAN", "program": "dft", "energy_above_hull_meV_per_atom": 152, "magnetic_order": "ferromagnetic"}, "notes_on_the_results": {"notes": ["By Löwdin's projections, B's p orbital along the axis of Vzz holds 1.01 electrons, and the two across it 0.95 each on average. These counts move charge from anions to cations, so they compare only between sites with like neighbours, and to about 0.03 electron. In our tests an imbalance of under 0.2 electron followed the gradient poorly.", "At Hf and Fe, a coarser mesh of k-points may change the gradient by up to a quarter, or by 0.04 × 10²¹ V/m² where it is small.", "Where the asymmetry is near 1, Vzz's sign and axis say little."]}, "run_times": {"this_property": ["r²SCAN single point with electric field gradients, 2 runs (14 atoms, spin-polarised): 26 s (550 k-points) and 49 s (1,274 k-points) on 16 vCPUs (AMD EPYC).", "r²SCAN single point (14 atoms, 576 k-points, spin-polarised): 39 s on 16 vCPUs (AMD EPYC).", "Together these used 30 vCPU-minutes."]}}